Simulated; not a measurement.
{"formula": "Fe12CoGe3", "space_group": "Pm-3m", "property": "phonon spectrum", "method": {"name": "harmonic phonons by finite displacements in r²SCAN", "program": "The DFT code for the forces and phonopy 4.13 for the interpolation, with our own scripts for the force constants and sums", "known_error": "In our tests on crystals that r²SCAN makes magnetic metals, the highest optical frequency at Γ, without any longitudinal shift, was typically 4% from the measured one and at worst 19% (12 crystals), but it gave a stable ferromagnet (hcp Co) a large imaginary mode in two programs."}, "notes": ["The force constants are from frozen waves at 4 distinct wavevectors, on a superlattice that is at least 11 Å across. The softest waves were calculated again with more k-points.", "The electrons are smeared by 0.15 eV, which weakens any anomaly that comes from the Fermi surface.", "The sums over the modes are given whether or not the crystal survives to each temperature, and leave out anharmonicity, thermal expansion, the electrons' part and the spins' part.", "The k-points can move a metal's low modes far: in our tests a denser mesh raised one by half in one metal, and made a large imaginary one real in another.", "An instability that the Fermi surface causes between the calculated wavevectors could be missed, as could a weak one to a uniform strain.", "The Debye temperature is that of a Debye spectrum with the same mean frequency, and can lie far from the usual one, which rests on the sound waves.", "The dispersion's lines are in the reciprocal axes of the conventional cell, and run from Γ up to the wave that doubles the primitive cell. A point with * is interpolated, which is least sure for the lowest branches, and can make a real mode imaginary.", "The remaining notes are on the crystal's structure and ground state.", "r²SCAN puts the magnetic metals Cr, Fe and Co too low in energy beside many of their compounds, so one that has been made can seem unstable, most of all where that element is among its competing phases.", "r²SCAN can give a metal moments that are too large, or that the real one lacks, and can choose the wrong order."], "values": {"has_imaginary_modes": false, "highest_frequency_cm-1": 303, "optical_frequencies_at_gamma_cm-1": [90, 90, 90, 109, 109, 109, 176, 176, 176, 182, 182, 182, 188, 188, 188, 195, 195, 195, 204, 207, 207, 207, 210, 210, 210, 217, 217, 217, 223, 224, 224, 224, 235, 235, 247, 247, 274, 274, 274, 302, 302, 302, 303, 303, 303], "frequencies_at_zone_boundary_cm-1": {"M": [32, 48, 51, 51, 86, 96, 96, 132, 134, 138, 143, 143, 143, 143, 146, 155, 183, 188, 192, 192, 196, 204, 204, 206, 207, 210, 210, 218, 220, 221, 226, 227, 227, 244, 244, 246, 260, 260, 267, 275, 278, 284, 284, 285, 285, 292, 292, 296], "R": [88, 88, 88, 98, 98, 114, 118, 118, 118, 121, 121, 121, 129, 129, 129, 147, 147, 162, 162, 162, 176, 195, 195, 195, 226, 226, 226, 227, 249, 255, 255, 255, 258, 258, 258, 262, 262, 262, 263, 263, 263, 269, 269, 270, 270, 270, 270, 270], "X": [91, 91, 95, 95, 103, 103, 108, 108, 115, 117, 124, 132, 132, 145, 152, 158, 166, 166, 188, 190, 190, 196, 196, 206, 208, 210, 216, 219, 229, 230, 232, 232, 239, 261, 261, 267, 270, 270, 272, 274, 274, 275, 275, 277, 280, 283, 290, 290]}, "dispersion_cm-1": {"(ζ, 0, 0)": {"ζ = 0": [0, 0, 0, 90, 90, 90, 109, 109, 109, 176, 176, 176, 182, 182, 182, 189, 189, 189, 195, 195, 195, 204, 207, 207, 207, 210, 210, 210, 217, 217, 217, 223, 224, 224, 224, 235, 235, 247, 247, 274, 274, 274, 302, 302, 302, 303, 303, 303], "ζ = 1/4*": [49, 49, 65, 91, 91, 101, 110, 110, 118, 146, 146, 149, 149, 169, 169, 175, 185, 185, 186, 186, 190, 199, 199, 205, 208, 210, 216, 220, 224, 224, 231, 232, 233, 242, 242, 246, 246, 254, 256, 274, 274, 279, 293, 295, 295, 295, 296, 296], "ζ = 1/2": [91, 91, 95, 95, 103, 103, 108, 108, 115, 117, 124, 132, 132, 145, 152, 158, 166, 166, 188, 190, 190, 196, 196, 206, 208, 210, 216, 219, 229, 230, 232, 232, 239, 261, 261, 267, 270, 270, 272, 274, 274, 275, 275, 277, 280, 283, 290, 290]}, "(ζ, ζ, 0)": {"ζ = 0": [0, 0, 0, 90, 90, 90, 109, 109, 109, 176, 176, 176, 182, 182, 182, 189, 189, 189, 195, 195, 195, 204, 207, 207, 207, 210, 210, 210, 217, 217, 217, 223, 224, 224, 224, 235, 235, 247, 247, 274, 274, 274, 302, 302, 302, 303, 303, 303], "ζ = 1/4*": [19, 69, 78, 94, 102, 103, 110, 113, 113, 130, 132, 133, 154, 155, 163, 171, 172, 180, 189, 190, 195, 203, 203, 205, 207, 213, 216, 218, 223, 223, 228, 230, 233, 233, 250, 257, 258, 261, 265, 272, 273, 280, 281, 290, 291, 291, 294, 298], "ζ = 1/2": [32, 48, 51, 51, 86, 96, 96, 132, 134, 138, 143, 143, 143, 143, 146, 155, 183, 188, 192, 192, 196, 204, 204, 206, 207, 210, 210, 218, 220, 221, 226, 227, 227, 244, 244, 246, 260, 260, 267, 275, 278, 284, 284, 285, 285, 292, 292, 296]}, "(ζ, ζ, ζ)": {"ζ = 0": [0, 0, 0, 90, 90, 90, 109, 109, 109, 176, 176, 176, 182, 182, 182, 189, 189, 189, 195, 195, 195, 204, 207, 207, 207, 210, 210, 210, 217, 217, 217, 223, 224, 224, 224, 235, 235, 247, 247, 274, 274, 274, 302, 302, 302, 303, 303, 303], "ζ = 1/4*": [55, 55, 83, 90, 90, 102, 102, 109, 122, 134, 134, 143, 153, 153, 153, 153, 175, 179, 179, 185, 185, 195, 198, 198, 218, 222, 222, 225, 227, 227, 232, 234, 239, 239, 244, 244, 258, 266, 266, 274, 281, 281, 283, 283, 284, 291, 291, 291], "ζ = 1/2": [88, 88, 88, 98, 98, 114, 118, 118, 118, 121, 121, 121, 129, 129, 129, 147, 147, 162, 162, 162, 176, 195, 195, 195, 226, 226, 226, 227, 249, 255, 255, 255, 258, 258, 258, 262, 262, 262, 263, 263, 263, 269, 269, 270, 270, 270, 270, 270]}}, "density_of_states": {"bin_width_cm-1": 20, "percent_of_modes": [0, 1, 2, 3, 7, 5, 7, 6, 8, 9, 8, 14, 7, 12, 12, 0]}, "mean_frequency_cm-1": 197, "mean_frequency_by_element_cm-1": {"Fe": 207, "Co": 181, "Ge": 161}, "debye_temperature_of_the_mean_frequency_K": 377, "widest_gap_cm-1": 0, "zero_point_energy_meV_per_atom": 36.6, "vibrational_free_energy_meV_per_atom": {"50 K": 36, "100 K": 34, "200 K": 18, "298 K": -7, "600 K": -128, "1000 K": -347}, "vibrational_entropy_J_per_K_mol_atoms": {"50 K": 2.1, "100 K": 8.3, "200 K": 20.5, "298 K": 29.3, "600 K": 46.0, "1000 K": 58.6}, "isochoric_heat_capacity_J_per_K_mol_atoms": {"50 K": 4.8, "100 K": 13.5, "200 K": 20.9, "298 K": 23.0, "600 K": 24.4, "1000 K": 24.8}, "isochoric_specific_heat_at_298_K_J_per_g_K": 0.388, "mean_on_site_force_constant_N_per_m": {"Fe": 155, "Co": 122, "Ge": 134}, "rms_displacement_along_one_axis_at_298_K_Å": {"Fe": 0.082, "Co": 0.082, "Ge": 0.094}, "rms_displacement_along_one_axis_at_0_K_Å": {"Fe": 0.042, "Co": 0.042, "Ge": 0.043}}, "structure": {"cell": {"a": 5.769}, "sites": [["Fe", "1a", 0, 0, 0], ["Fe", "3d", 0.5, 0, 0], ["Fe", "8g", 0.2476, 0.2476, 0.2476], ["Co", "1b", 0.5, 0.5, 0.5], ["Ge", "3c", 0, 0.5, 0.5]], "relaxed_in": "r²SCAN", "starting_structure": "a calculated one, made by putting other elements into a structure from the Materials Project or the Crystallography Open Database and relaxing it with the learned potential PET-OMat"}, "ground_state": {"method": "r²SCAN", "program": "dft", "energy_above_hull_meV_per_atom": 64, "magnetic_order": "ferromagnetic"}, "notes_on_the_results": {"notes": ["The zone's boundary is listed only where a wave doubles the cell. The softest mode there has 60% of its kinetic energy on Fe and 40% on Ge. Ge moves furthest.", "The spectrum has no gap wider than 6 cm⁻¹.", "The forces are those of its calculated ferromagnetic order at 0 K."]}, "run_times": {"this_property": ["r²SCAN single point (16 atoms, 432 k-points, spin-polarised): 29 s on 4 vCPUs (AMD EPYC).", "r²SCAN single point, 22 runs (spin-polarised): from 19 s (16 atoms, 1,024 k-points) to 17 min (32 atoms, 512 k-points) on 16 vCPUs, summing to 2.3 h.", "phonopy, phonon spectrum and thermal properties from given force constants (16 atoms): 2 s on 4 vCPUs (AMD EPYC).", "phonopy, phonon density of states from given force constants (16 atoms): 2 s on 4 vCPUs (AMD EPYC).", "phonopy, phonon dispersion from given force constants (16 atoms): 2 s on 4 vCPUs (AMD EPYC).", "Together these used 37 vCPU-hours."]}}